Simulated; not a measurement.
{"formula": "CaSiO3", "space_group": "P2_1/m", "property": "refractive index and optical absorption", "method": {"name": "r²SCAN by independent particles, moved to HSE06's gap, without excitons, local fields, phonons or spin–orbit coupling", "program": "dft", "known_error": "In our tests on 54 crystals with direct gaps over 1.2 eV, it missed the refractive index measured below the gap by 3% on average, while Abbe numbers were about a quarter too high, and absorption near the edge was often only half the measured."}, "notes": ["The onsets share the error of HSE06's gap. In our tests on 19 crystals other than halides to which it gave over 6 eV, HSE06 missed the measured gap, mostly an edge of absorption, by 0.65 eV on average, and was usually too narrow.", "The remaining notes are on the crystal's structure and ground state.", "The gap in r²SCAN is typically 20 to 30% too narrow, by our tests."], "caution": "The crystal's structure or ground state is in some doubt; see the notes after the results.", "structure": {"cell": {"a": 7.03, "b": 6.972, "c": 8.078, "beta": 97.02}, "sites": [["Ca", "2e", 0.0098, 0.25, 0.0105], ["Ca", "2e", 0.0943, 0.25, 0.6248], ["Ca", "2e", 0.6379, 0.25, 0.2958], ["Si", "2e", 0.5165, 0.25, 0.8616], ["Si", "4f", 0.2452, 0.0185, 0.3263], ["O", "2e", 0.2929, 0.25, 0.8767], ["O", "2e", 0.2988, 0.25, 0.3376], ["O", "2e", 0.6715, 0.25, 0.0242], ["O", "4f", 0.059, 0.517, 0.1944], ["O", "4f", 0.2051, 0.5462, 0.5085], ["O", "4f", 0.4414, 0.5634, 0.2611]], "relaxed_in": "r²SCAN", "starting_structure": "a calculated one from the Open Quantum Materials Database"}, "values": {"refractive_index_at_long_wavelengths": 1.63, "electronic_permittivity": 2.67, "refractive_index_at_589_nm": 1.65, "refractive_index_at_589_nm_by_polarisation": {"along b": 1.64, "at 15° from a": 1.65, "at 22° from c": 1.66}, "birefringence_at_long_wavelengths": 0.018, "birefringence_at_589_nm": 0.019, "abbe_number": 66, "onset_of_direct_absorption_at_1_per_μm_eV": 6.86, "onset_above_band_gap_eV": 0.6, "onset_of_direct_absorption_at_10_per_μm_eV": 7.85, "direct_absorption_at_589_nm_per_μm": 0, "efficiency_of_an_ideal_solar_cell_0.5_μm_thick_by_direct_absorption_percent": 0.0}, "measured": ["Measured on CaSiO3 (phase not stated): refractive index 1.61.", "Measured on CaSiO3 (pseudowollastonite, C2/c): refractive index 1.61 (at 589 nm, in the basal plane).", "Measured on CaSiO3 (phase not stated): refractive index 1.62.", "Measured on CaSiO3 (pseudowollastonite (α)): refractive index 1.61 (at 589 nm, in the basal plane).", "Measured on CaSiO3 (wollastonite, P-1): size of the birefringence 0.014 (at 589 nm, gamma minus alpha).", "Measured on CaSiO3 (wollastonite, P-1): size of the birefringence 0.014 (single crystal, at 589 nm).", "Measured on CaSiO3 (wollastonite, triclinic, P-1): size of the birefringence 0.014 (at 589 nm, natural mineral)."], "ground_state": {"method": "r²SCAN", "program": "dft", "energy_above_hull_meV_per_atom": 56, "magnetic_order": "none"}, "notes_on_the_results": {"notes": ["Every transition is moved up by 1.09 eV, which makes the least direct gap 6.38 eV, as in HSE06. The band gap in HSE06 is 6.26 eV, and without phonons nothing is absorbed between the two.", "The transition across r²SCAN's least direct gap, at Γ, is forbidden or nearly so: its Kane energy 2|p|²/m is under 0.01 eV. The first transition at that point whose mean Kane energy is 1 eV or more lies 0.93 eV higher.", "Direct absorption that is under 1 per μm, but can still matter in a thick piece, begins at the least direct gap of 6.38 eV.", "Some polarisation reaches 1 per μm at 6.66 eV, and at 7.30 eV all of them do, a spread of 0.64 eV. The first polarisation lies along b and the last at 28° from c, 90° apart.", "Up to 13 eV, the mean ε₂, smoothed, has a peak of 3.3 at 10.4 eV.", "The remaining notes are on the crystal's structure and ground state.", "The crystal's relaxation began in space group P-1 with 30 atoms in the primitive cell, and ended within 0.03 Å of the higher symmetry of space group P2_1/m.", "The crystal lies 56 meV per atom above another structure of this formula, a measured one (COD 9005777) in space group P-1."]}, "run_times": {"this_property": ["HSE06 single point with band energies (30 atoms, 18 k-points, bands at 7 k-points): 44 s on 16 vCPUs (AMD EPYC).", "r²SCAN single point with independent-particle optics, 2 runs (30 atoms, 48 k-points): 18 s (1 k-point for the optics, 85 empty bands) and 6.3 min (116 empty bands) on 16 vCPUs (AMD EPYC).", "Together these used 2.0 vCPU-hours."]}}